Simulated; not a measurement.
{"material": "amorphous SiO₂/largely crystalline HfO₂ with an oxide layer of 50% Nb and 50% Sc", "family": "dipole layers between amorphous silica and largely crystalline hafnia", "design": {"dopant": "Sc", "codopant": "Nb", "share": 50}, "added_cations_1e14_per_cm2": {"Nb": 3.63, "Sc": 3.63}, "method": "Learned potentials made this structure. NEP89 quenched the two films, and PET-MAD relaxed them, and then, with every mass set to 25 u, melted the middle of the stack at 5000 K, held it at 3200 K for 4.5 ps, cooled it to 1400 K in 9 ps and then to 100 K, and relaxed it. r²SCAN at 500 eV (PAW, Γ point, dipole correction) then relaxed it for up to 12 steps, towards 0.12 eV/Å. Atoms tagged 0 stayed where the potentials put them, and those tagged 2 moved as one body. The undoped stacks' and crystalline oxides' values were calculated beforehand in the DFT code, with the same PAW files. A threshold shift is the vacuum step of a blank, which is the same stack with a layer of HfO₂, less this stack's.", "check_against_measurements": "This method missed its check: for six elements, differences between mean shifts were 0.32 V off, where 0.25 was allowed and predicting no change gives 0.44. That supports a large change's direction, and not its size. The other quantities are unchecked. No measured shift was compared for Nb. Measured with Sc alone, in other stacks: −0.05 V for a whole film of its oxide, with fixed charge taken out (Adachi et al., ECS Transactions 11(4), 157, 2007).", "limits": "There is no silicon channel, gate metal or fixed charge, and the layer was put at the interface by hand. The potentials have no explicit long-range electrostatics. PET-MAD's energies favour large dipoles more than r²SCAN's do, so it probably exaggerates differences between layers. The slab's free faces can set its gap. The melt's height is fixed by an assumed volume for each oxide, which the added thickness mostly repeats.", "note": "This is one small glass. Its step scatters from glass to glass by 0.6 to 1.2 V, depending on the layer, so only the mean of many is a prediction. A state's shares are as the DFT code divides it among the atoms, and another division would give other shares.", "zero_of_the_shifts": "The blank only adds HfO₂ to HfO₂, which should shift nothing, yet its vacuum step lies 0.26 ± 0.05 V from that of the stack with no layer, for an unknown cause. So the zero of these shifts is unsure by about that much, and those from the blank were mostly more negative than the measured ones. This layer's mean shift is negative from the blank and positive from the stack with no layer, so the calculation doesn't show which way it moves a threshold.", "threshold_shift_of_all_cells_V": {"mean": -0.1, "standard_error": 0.065, "cells": 128, "mean_from_the_stack_with_no_layer": 0.164}, "r2SCAN": {"vacuum_step_hafnia_less_silica_eV": -1.962, "slab_gap_eV": 3.556, "highest_filled_state_shares": {"O": 0.94, "Si": 0.03, "Hf": 0.01, "Sc": 0.02, "Nb": 0.0}, "lowest_empty_state_shares": {"O": 0.33, "Si": 0.0, "Hf": 0.1, "Sc": 0.0, "Nb": 0.56}, "threshold_shift_V": -0.041, "largest_force_left_eV_per_angstrom": 0.101, "dopants": {"Nb": {"effective_coordination_number": 4.9, "oxygen_bond_angstrom": 1.942, "share_of_its_oxygens_on_Si": 0.19, "share_of_its_oxygens_on_Hf": 0.67}, "Sc": {"effective_coordination_number": 4.74, "oxygen_bond_angstrom": 2.065, "share_of_its_oxygens_on_Si": 0.28, "share_of_its_oxygens_on_Hf": 0.56}}, "Si_O_Si_bridges": 42, "oxygens_on_one_Si": 12, "O_O_bonds": 0}, "structure_from_the_learned_potentials": {"cell_angstrom": [10.5, 10.5, 30.0], "elements": "O O Si O Si Si Si O O O O Si O O O O O O O Si O Si O Si O Si Si O O Si O Si O O O O O Si O O Si O Si Si O O Si O O O O Si Si O O O Si O Si O O O O O O O O Si O Si Si O Hf O O Hf O Hf O O Hf O Hf O O O O O Hf Hf O O Hf O O O O Hf O O Hf O O O O O O O Hf Hf O O O O Hf O Hf O Hf Hf O O Hf Hf Hf O O Hf O O Hf O Hf O O O O Hf O Hf O O O O O O Sc O O O Sc Nb Nb O O O Sc O Nb O O O O Sc O O Nb O", "tags": "011100011011011010010101011011011011110001000101111110110001100010011101221111111222212112211211212112111122122121222221122211212222211122112121111111111111111111111111", "positions_angstrom": [[1.367, 3.552, 9.325], [0.535, 3.6, 11.956], [6.791, 4.94, 9.925], [4.775, 8.493, 16.49], [2.68, 0.043, 7.53], [1.785, 3.06, 7.829], [7.221, 2.867, 6.214], [4.263, 6.957, 18.537], [8.888, 9.176, 11.243], [1.906, 1.447, 7.762], [6.101, 9.79, 11.532], [4.898, 8.977, 12.232], [5.672, 4.278, 8.917], [0.059, 8.483, 14.317], [3.804, 3.71, 13.933], [3.459, 10.0, 8.876], [2.001, 7.941, 17.698], [0.466, 3.497, 6.903], [2.461, 7.602, 8.855], [3.181, 0.26, 14.248], [6.526, 1.433, 5.812], [1.916, 6.497, 11.999], [8.234, 2.994, 7.566], [7.541, 10.07, 10.832], [9.153, 5.465, 6.836], [5.185, 6.178, 12.319], [7.022, 2.429, 11.816], [6.089, 9.77, 7.046], [5.411, 2.399, 12.074], [2.925, 6.634, 17.636], [8.081, 5.749, 9.154], [0.058, 9.07, 11.173], [3.097, 3.333, 11.352], [5.876, 3.805, 6.426], [0.203, 5.866, 15.997], [1.004, 7.814, 11.67], [5.854, 5.935, 10.829], [1.692, 3.951, 10.834], [10.291, 7.312, 8.149], [7.688, 7.738, 7.624], [4.943, 3.433, 7.737], [7.686, 2.242, 13.327], [8.811, 6.591, 7.957], [9.366, 3.856, 6.683], [3.839, 0.305, 6.382], [3.844, 8.597, 11.021], [5.399, 0.698, 6.779], [1.737, 5.556, 10.704], [9.414, 0.371, 14.336], [5.92, 5.149, 13.301], [3.518, 6.312, 12.345], [0.382, 4.378, 13.384], [7.847, 0.933, 14.317], [5.242, 8.067, 8.836], [7.381, 3.773, 10.942], [1.138, 3.638, 14.635], [3.756, 8.474, 9.408], [8.5, 3.417, 5.294], [6.584, 8.789, 8.214], [4.014, 9.566, 13.483], [1.11, 5.82, 13.243], [1.533, 9.385, 7.233], [3.312, 3.668, 7.527], [7.314, 9.8, 9.263], [3.954, 0.582, 15.652], [0.505, 9.265, 9.626], [5.182, 1.82, 7.969], [0.225, 10.021, 13.839], [7.704, 1.173, 11.028], [3.921, 2.755, 12.636], [1.046, 8.33, 8.412], [0.474, 10.22, 12.254], [8.48, 9.749, 23.172], [4.982, 0.685, 24.699], [8.138, 4.544, 20.978], [0.043, 7.218, 20.85], [0.005, 8.85, 19.625], [8.69, 8.732, 18.483], [0.167, 2.381, 19.969], [7.912, 3.923, 16.053], [9.744, 0.75, 20.397], [10.227, 5.617, 22.89], [1.475, 4.498, 23.176], [3.23, 0.361, 22.887], [3.228, 5.608, 22.881], [7.806, 1.728, 20.387], [10.23, 0.366, 22.879], [4.457, 3.108, 16.722], [2.051, 9.261, 19.217], [6.729, 7.084, 24.272], [1.477, 0.683, 24.7], [6.66, 8.972, 19.09], [2.943, 4.074, 15.686], [1.475, 3.125, 24.65], [9.675, 4.138, 17.97], [3.144, 5.947, 16.195], [4.974, 3.127, 24.654], [1.015, 3.932, 19.083], [3.227, 3.083, 22.694], [2.034, 7.507, 20.514], [6.366, 0.353, 19.96], [8.476, 5.937, 24.706], [1.473, 0.08, 20.944], [3.653, 0.057, 19.427], [2.811, 2.595, 19.237], [1.712, 0.265, 17.83], [10.228, 8.34, 22.693], [6.728, 8.338, 22.689], [6.553, 3.359, 20.61], [10.229, 7.087, 24.278], [4.979, 5.935, 24.695], [4.863, 4.436, 21.02], [10.23, 3.09, 22.692], [8.844, 6.877, 17.639], [3.229, 7.082, 24.268], [3.229, 8.334, 22.685], [10.23, 1.833, 24.274], [6.73, 0.366, 22.882], [6.73, 1.831, 24.277], [3.105, 1.514, 20.809], [10.372, 5.612, 19.773], [8.48, 0.683, 24.7], [1.478, 9.748, 23.171], [3.229, 1.832, 24.278], [6.442, 2.822, 17.006], [5.132, 1.722, 20.841], [8.478, 8.379, 24.645], [3.375, 5.841, 20.494], [4.978, 8.376, 24.643], [8.481, 3.125, 24.647], [4.978, 4.494, 23.175], [6.73, 5.613, 22.884], [8.479, 4.5, 23.177], [6.608, 6.486, 19.157], [6.932, 3.83, 18.668], [5.78, 1.144, 18.088], [1.481, 8.377, 24.644], [4.98, 9.748, 23.171], [5.368, 9.499, 21.101], [8.423, 5.413, 19.083], [1.481, 5.936, 24.701], [9.182, 0.297, 18.523], [6.724, 3.086, 22.696], [1.83, 4.617, 21.048], [7.235, 1.331, 15.819], [1.575, 0.039, 14.643], [3.563, 1.308, 17.713], [4.958, 6.965, 21.195], [6.859, 10.191, 14.058], [9.92, 9.028, 16.827], [10.498, 0.405, 16.918], [5.966, 7.385, 17.354], [6.452, 7.829, 20.716], [8.519, 7.32, 20.354], [5.618, 7.661, 12.81], [7.271, 8.789, 16.796], [7.352, 5.256, 14.61], [9.403, 4.439, 14.066], [10.011, 3.854, 16.067], [1.474, 3.514, 17.061], [2.448, 5.435, 18.679], [8.271, 9.843, 21.03], [6.185, 5.975, 16.25], [5.934, 10.012, 15.794], [9.906, 2.07, 16.108], [3.171, 1.402, 13.114], [9.758, 7.401, 15.721], [8.297, 6.974, 14.756]]}, "structure_after_r2SCAN": {"cell_angstrom": [10.5, 10.5, 30.0], "elements": "O O Si O Si Si Si O O O O Si O O O O O O O Si O Si O Si O Si Si O O Si O Si O O O O O Si O O Si O Si Si O O Si O O O O Si Si O O O Si O Si O O O O O O O O Si O Si Si O Hf O O Hf O Hf O O Hf O Hf O O O O O Hf Hf O O Hf O O O O Hf O O Hf O O O O O O O Hf Hf O O O O Hf O Hf O Hf Hf O O Hf Hf Hf O O Hf O O Hf O Hf O O O O Hf O Hf O O O O O O Sc O O O Sc Nb Nb O O O Sc O Nb O O O O Sc O O Nb O", "tags": "011100011011011010010101011011011011110001000101111110110001100010011101221111111222212112211211212112111122122121222221122211212222211122112121111111111111111111111111", "positions_angstrom": [[1.367, 3.552, 9.325], [0.726, 3.635, 11.915], [6.807, 4.95, 9.895], [5.08, 8.716, 16.375], [2.68, 0.043, 7.53], [1.785, 3.06, 7.829], [7.221, 2.867, 6.214], [4.618, 7.148, 18.376], [8.951, 9.222, 11.273], [1.906, 1.447, 7.762], [6.162, 9.866, 11.536], [4.964, 9.028, 12.202], [5.672, 4.278, 8.917], [0.321, 8.623, 14.174], [3.943, 3.814, 13.777], [3.459, 10.0, 8.876], [2.372, 8.196, 17.558], [0.466, 3.497, 6.903], [2.461, 7.602, 8.855], [3.364, 0.389, 14.187], [6.526, 1.433, 5.812], [2.05, 6.568, 11.939], [8.234, 2.994, 7.566], [7.6, 10.1, 10.819], [9.153, 5.465, 6.836], [5.294, 6.232, 12.307], [7.165, 2.475, 11.745], [6.089, 9.77, 7.046], [5.566, 2.43, 12.031], [3.262, 6.867, 17.47], [8.081, 5.749, 9.154], [0.118, 9.108, 11.174], [3.274, 3.374, 11.207], [5.876, 3.805, 6.426], [0.554, 5.992, 15.89], [1.097, 7.861, 11.624], [5.896, 5.954, 10.805], [1.846, 4.0, 10.771], [10.291, 7.312, 8.149], [7.688, 7.738, 7.624], [4.943, 3.433, 7.737], [7.912, 2.376, 13.211], [8.811, 6.591, 7.957], [9.366, 3.856, 6.683], [3.839, 0.305, 6.382], [3.884, 8.627, 11.018], [5.399, 0.698, 6.779], [1.904, 5.606, 10.652], [9.636, 0.529, 14.28], [6.097, 5.243, 13.281], [3.633, 6.367, 12.35], [0.57, 4.438, 13.309], [8.072, 1.115, 14.242], [5.242, 8.067, 8.836], [7.478, 3.81, 10.868], [1.341, 3.74, 14.566], [3.756, 8.474, 9.408], [8.5, 3.417, 5.294], [6.584, 8.789, 8.214], [4.097, 9.63, 13.453], [1.24, 5.898, 13.173], [1.533, 9.385, 7.233], [3.312, 3.668, 7.527], [7.314, 9.8, 9.263], [4.166, 0.777, 15.548], [0.505, 9.265, 9.626], [5.182, 1.82, 7.969], [0.422, 10.169, 13.745], [7.807, 1.199, 10.968], [4.066, 2.816, 12.52], [1.046, 8.33, 8.412], [0.616, 10.319, 12.154], [8.878, 10.081, 23.014], [5.38, 1.016, 24.541], [8.502, 4.851, 20.829], [0.415, 7.497, 20.706], [0.37, 9.123, 19.468], [9.045, 8.975, 18.294], [0.585, 2.62, 19.882], [8.208, 4.16, 15.988], [10.115, 0.979, 20.154], [10.626, 5.949, 22.733], [1.874, 4.83, 23.018], [3.628, 0.693, 22.73], [3.626, 5.94, 22.723], [8.188, 2.019, 20.16], [10.628, 0.698, 22.722], [4.713, 3.367, 16.555], [2.415, 9.515, 19.077], [7.128, 7.416, 24.115], [1.876, 1.015, 24.543], [7.041, 9.309, 18.951], [3.168, 4.3, 15.539], [1.874, 3.457, 24.492], [9.996, 4.344, 17.898], [3.452, 6.173, 16.031], [5.373, 3.458, 24.496], [1.359, 4.192, 18.969], [3.626, 3.414, 22.536], [2.402, 7.783, 20.377], [6.73, 0.668, 19.782], [8.875, 6.268, 24.549], [1.867, 0.312, 20.816], [3.999, 0.345, 19.271], [3.184, 2.891, 19.133], [2.022, 0.519, 17.714], [10.627, 8.671, 22.536], [7.127, 8.67, 22.532], [6.921, 3.642, 20.469], [10.628, 7.419, 24.12], [5.377, 6.267, 24.538], [5.257, 4.755, 20.87], [10.628, 3.422, 22.535], [9.235, 7.093, 17.488], [3.628, 7.413, 24.111], [3.627, 8.666, 22.527], [10.629, 2.165, 24.116], [7.129, 0.697, 22.724], [7.128, 2.163, 24.12], [3.473, 1.766, 20.669], [10.731, 5.906, 19.612], [8.878, 1.015, 24.542], [1.877, 10.08, 23.014], [3.628, 2.163, 24.12], [6.687, 3.11, 16.882], [5.505, 2.025, 20.685], [8.877, 8.71, 24.488], [3.762, 6.131, 20.318], [5.376, 8.708, 24.485], [8.879, 3.457, 24.49], [5.377, 4.825, 23.017], [7.128, 5.944, 22.726], [8.878, 4.832, 23.02], [7.006, 6.833, 18.949], [7.221, 4.137, 18.531], [6.069, 1.418, 17.92], [1.88, 8.709, 24.486], [5.379, 10.079, 23.014], [5.758, 9.831, 20.953], [8.775, 5.673, 18.944], [1.879, 6.268, 24.544], [9.554, 0.515, 18.298], [7.122, 3.418, 22.539], [2.198, 4.935, 20.901], [7.48, 1.595, 15.712], [1.739, 0.216, 14.604], [3.799, 1.629, 17.582], [5.353, 7.286, 20.987], [7.068, 10.38, 14.02], [10.288, 9.19, 16.659], [10.892, 0.559, 16.648], [6.296, 7.571, 17.171], [6.844, 8.167, 20.562], [8.882, 7.618, 20.222], [5.717, 7.724, 12.765], [7.593, 8.974, 16.65], [7.631, 5.414, 14.465], [9.602, 4.528, 13.98], [10.255, 4.028, 15.989], [1.823, 3.659, 16.968], [2.775, 5.689, 18.526], [8.663, 10.153, 20.888], [6.473, 6.134, 16.096], [6.186, 10.285, 15.781], [10.15, 2.256, 16.055], [3.309, 1.474, 13.005], [10.091, 7.523, 15.603], [8.627, 7.098, 14.645]]}, "run_times": ["melt and quench of 2 cells with the learned potential PET-MAD, 64 runs (168 atoms): 2,104 to 5,550 s each on 4 vCPUs (AMD EPYC, Intel Xeon).", "r²SCAN relaxation, 128 runs (168 atoms): 101 to 1,248 s each on 16 vCPUs (AMD EPYC, Intel Xeon).", "HSE06 single point, 4 runs (168 atoms): 422 to 907 s each on 16 vCPUs (AMD EPYC, Intel Xeon)."]}